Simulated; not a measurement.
{"formula": "MgGaRhO4", "space_group": "P4_122", "property": "spin–orbit splittings at the band edges", "method": {"name": "r²SCAN with spin–orbit coupling", "program": "dft", "known_error": "In our tests on 11 semiconductors with no atom heavier than tellurium, r²SCAN's split-off energies were typically 5% under the measured ones (in Carrier and Wei, arXiv:cond-mat/0403409), while its gaps are usually too narrow, and its spin splittings have had only one test against measurement (Sakano et al., arXiv:1205.3005)."}, "notes": ["The bands, and so the gap, were made self-consistent with spin–orbit coupling, with no atom moved.", "Coordinates of k are in the reciprocal axes of the conventional cell.", "The remaining notes are on the crystal's structure and ground state.", "In our tests on compounds of Rh, Ir, Pd, Pt or Au with oxygen or a halogen, the gap in r²SCAN was typically 30 to 50% narrower than HSE06's, which may itself be too wide."], "caution": "Some of these results are doubtful; see the notes after them.", "values": {"r²SCAN_gap_without_the_coupling_eV": 2.14, "r²SCAN_gap_with_the_coupling_eV": 2.13, "valence_top_at": "near k = (0.48, 0.48, 0)", "conduction_bottom_at": "near k = (0.5, 0.5, 0.17)", "valence_spin_splitting_meV": 5, "valence_spin_splitting_coefficient_α_eV_Å": 0.08, "conduction_spin_splitting_meV": 1, "conduction_spin_splitting_coefficient_α_eV_Å": "under 0.05"}, "structure": {"cell": {"a": 5.971, "c": 8.437}, "sites": [["Mg", "4c", 0.2539, 0.2539, 0.375], ["Ga", "4a", 0, 0.2421, 0], ["Rh", "4b", 0.5, 0.2419, 0], ["O", "8d", 0.0144, 0.2426, 0.7632], ["O", "8d", 0.2429, 0.47, 0.992]], "relaxed_in": "r²SCAN", "starting_structure": "a calculated one from the Open Quantum Materials Database"}, "ground_state": {"method": "r²SCAN", "program": "dft", "energy_above_hull_meV_per_atom": 9, "magnetic_order": "none"}, "notes_on_the_results": {"notes": ["r²SCAN's gap with the coupling, 2.13 eV, is well under HSE06's with spin–orbit coupling, 3.72, which can make the spin splittings many times too large.", "Without the coupling, neither edge is a threefold level that lies clear of the other bands, so no split-off energy is given.", "Spins at the valence edge: the band's two branches lie 4.9 meV apart. The edge lies 0.031 Å⁻¹ from M, where time reversal makes them meet, and 1.0 meV higher than the band there. Near M they part by 2αk, with a linear coefficient α of 0.08 eV Å across [0 0 1] and 0.06 along it. The spins point towards the point or away from it, in a radial pattern. Their component along any one axis makes up at most 38% of their squared length, with each direction of k weighted by its splitting squared. Rashba's pattern makes up 0% of the spins' squared length, with the same weights.", "Spins at the conduction edge: the band's two branches lie 1.5 meV apart. The edge lies 0.124 Å⁻¹ from M, where time reversal makes them meet, and 1.3 meV lower than the band there. Near M they have no splitting that is linear in k, or one with a coefficient under 0.05 eV Å. The fit gives about 0.022, which is too small to be resolved here.", "The remaining notes are on the crystal's structure and ground state.", "The crystal lies 9 meV per atom above another structure of this formula, one from OQMD in space group P4_122 too but with its atoms arranged differently."]}, "run_times": {"this_property": ["r²SCAN+SOC single point with band energies (28 atoms, 36 k-points, with a search for the band edges over many further k-points): 82 s on 16 vCPUs (AMD EPYC)."]}}